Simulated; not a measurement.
{"formula": "C6H13N3O2S", "space_group": "P-1", "property": "Bader charges", "method": {"name": "r²SCAN+rVV10, with Bader's analysis of the density", "program": "our DFT code", "known_error": "In our tests on over 100 crystals, our DFT code's and VASP's mean charges of an element differed by 0.01 e in the median, and by about 0.3 e at most, in perchlorates, where our DFT code's match a calculation with all the electrons."}, "notes": ["Sites are numbered by element in the order of the structure's list, and are given only where an element's atoms differ by 0.05 e or more.", "A Bader charge is not an oxidation state: in a salt it's usually smaller, and in an alloy it also counts how the atoms share the space.", "Our own script averages the atoms' charges, and gives any maximum of the density on a bond between two like atoms of a non-metal or metalloid to those atoms.", "The remaining notes are on the crystal's structure and ground state.", "In a crystal of molecules, the gap in r²SCAN+rVV10 was typically 35 to 45% narrower than by G₀W₀ in our tests."], "structure": {"cell": {"a": 5.836, "b": 7.071, "c": 11.113, "alpha": 75.51, "beta": 84.07, "gamma": 80.17}, "sites": [["C", "2i", 0.0064, 0.2469, 0.3586], ["C", "2i", 0.2684, 0.349, 0.0101], ["C", "2i", 0.2773, 0.7771, 0.2267], ["C", "2i", 0.3017, 0.3158, 0.5083], ["C", "2i", 0.3279, 0.8258, 0.0248], ["C", "2i", 0.4803, 0.3285, 0.802], ["H", "2i", -0.0062, 0.5982, 0.6899], ["H", "2i", 0.0281, 0.8406, 0.7036], ["H", "2i", 0.1205, 0.7676, 0.5616], ["H", "2i", 0.1187, 0.982, 0.8902], ["H", "2i", 0.1308, 0.2633, 0.007], ["H", "2i", 0.1643, 0.29, 0.5825], ["H", "2i", 0.2063, 0.5055, 0.9729], ["H", "2i", 0.2728, 0.4676, 0.4521], ["H", "2i", 0.309, 0.3271, 0.1067], ["H", "2i", 0.345, 0.2644, 0.7714], ["H", "2i", 0.3908, 0.8675, 0.8342], ["H", "2i", 0.4731, 0.279, 0.5464], ["H", "2i", 0.4632, 0.487, 0.7578], ["O", "2i", 0.1899, 0.7785, 0.3324], ["O", "2i", 0.4607, 0.1999, 0.3025], ["N", "2i", 0.1744, 0.8653, 0.1187], ["N", "2i", 0.2783, 0.8942, 0.9068], ["N", "2i", 0.4735, 0.2903, 0.9361], ["S", "2i", 0.2906, 0.1473, 0.4137]], "relaxed_in": "r²SCAN+rVV10", "starting_structure": "a measured one from the Crystallography Open Database"}, "values": {"mean_charges_e": {"C": 0.56, "H": 0.15, "O": -1.31, "N": -1.32, "S": 1.3}, "charges_of_unlike_sites_e": {"C1": -0.2, "C2": 0.34, "C3": 1.5, "C4": -0.25, "C5": 1.69, "C6": 0.3, "H1": 0.05, "H2": 0.08, "H3": 0.1, "H4": 0.52, "H5": 0.05, "H6": 0.1, "H7": 0.04, "H8": 0.1, "H9": 0.08, "H10": 0.06, "H11": 0.52, "H12": 0.09, "H13": 0.11, "O1": -1.27, "O2": -1.36, "N1": -1.27, "N2": -1.39, "N3": -1.3}, "mean_basin_volumes_Å3": {"C": 8.4, "H": 5.6, "O": 17.8, "N": 14.3, "S": 15.0}}, "ground_state": {"method": "r²SCAN+rVV10", "program": "our DFT code", "energy_above_hull_meV_per_atom": 168, "magnetic_order": "none"}, "notes_on_the_results": {"notes": ["The remaining notes are on the crystal's structure and ground state.", "Its volume ends 6% smaller than in the measured structure from which it began. The calculation leaves out thermal and zero-point expansion."]}, "run_times": {"this_property": ["Our DFT code, r²SCAN+rVV10 single point with Bader charges (50 atoms, 108 k-points): 25 s on 16 vCPUs (AMD EPYC)."]}}